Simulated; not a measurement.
{"formula": "Ba2Te2Se5", "space_group": "Imma", "property": "plasma frequency and Fermi velocity", "method": {"name": "r²SCAN+rVV10", "program": "The DFT code and BoltzTraP2 26.3.1", "known_error": "In our tests on 28 metals, its plasma frequencies missed the measured ones by 13% in the median and were mostly too high, most of all in the magnets Fe and FeSn, at 1.7 and 2.6 times the measured."}, "notes": ["BoltzTraP2 interpolated the bands from 166 irreducible k-points. The sums over the Fermi surface are at 300 K, without spin–orbit coupling. The plasma frequency is Drude's, unscreened. All electrons are taken to have one mean free path λ, which isn't calculated. Correlations that make electrons heavier are left out."], "structure": {"cell": {"a": 7.298, "b": 22.176, "c": 7.787}, "sites": [["Ba", "8h", 0, 0.0995, 0.4623], ["Te", "4a", 0, 0, 0], ["Te", "4e", 0, 0.25, 0.0997], ["Se", "4e", 0, 0.25, 0.4166], ["Se", "8g", 0.25, 0.5123, 0.25], ["Se", "8h", 0, 0.1266, 0.0362]], "relaxed_in": "r²SCAN+rVV10", "starting_structure": "a calculated one from the Alexandria database"}, "values": {"plasma_frequency_eV": 3.88, "rms_fermi_velocity_1e5_m_per_s": 9.76, "resistivity_times_mean_free_path_1e-16_ohm_m2": 34.1, "lowest_plasma_frequency_eV": 2.97, "highest_plasma_frequency_eV": 4.98, "resistivity_times_mean_free_path_along_best_axis_1e-16_ohm_m2": 23.2, "resistivity_times_mean_free_path_along_worst_axis_1e-16_ohm_m2": 54.5}, "ground_state": {"method": "r²SCAN+rVV10", "program": "dft", "energy_above_hull_meV_per_atom": 130, "magnetic_order": "none"}, "notes_on_the_results": {"notes": ["The plasma frequency is 4.98 eV along b, 3.38 along a and 2.97 along c, with a root mean square of 3.88. On their own k-mesh, these sums have 0.21 states per eV and atom at the Fermi level.", "The resistivity times λ is 23.2 × 10⁻¹⁶ Ω m² along b, 37.6 along a and 54.5 along c, with a harmonic mean of 34.1.", "The remaining notes are on the crystal's structure and ground state.", "The crystal's relaxation began in space group Ima2 with 18 atoms in the primitive cell, and ended within 0.03 Å of the higher symmetry of space group Imma."]}, "run_times": {"this_property": ["r²SCAN+rVV10 single point with band energies, 5 runs (18 atoms, 72 k-points): from 26 s (bands at 31 k-points) to 1.8 min (bands at 320 k-points) on 16 vCPUs, summing to 4.7 min.", "BoltzTraP2, band interpolation and Boltzmann transport, 3 runs (18 atoms, 5 bands): from 7 s (73 irreducible k-points) to 9 s (166 irreducible k-points) on 4 vCPUs (AMD EPYC), summing to 24 s.", "Together these used 77 vCPU-minutes."]}}